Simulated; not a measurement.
{"formula": "Na4PbF6", "space_group": "Cmcm", "property": "band gap", "method": {"name": "HSE06, without phonons or spin–orbit coupling, but for the values that name the coupling", "program": "dft", "known_error": "In our tests on ten halides of Tl or Pb, HSE06 without spin–orbit coupling missed the measured gap by 0.3 eV on average, either way."}, "notes": ["HSE06's band edges were sought on its k-mesh, at points where the ground state's bands lie at or near their edges, and where its own levels pointed to a narrower gap. So a place that symmetry doesn't fix is usually taken from those bands, and is only rough.", "The change that spin–orbit coupling makes to the gap is from HSE06 made self-consistent with it.", "In our tests on five halides of Tl or Pb, HSE06's gap with the coupling was 0.4 to 1.0 eV narrower than the measured one.", "Coordinates of k are in the reciprocal axes of the conventional cell."], "structure": {"cell": {"a": 3.368, "b": 10.765, "c": 16.347}, "sites": [["Na", "8f", 0, 0.0944, 0.1257], ["Na", "8f", 0, 0.3624, 0.04], ["Pb", "4c", 0, 0.8406, 0.25], ["F", "4a", 0, 0, 0], ["F", "4c", 0, 0.1785, 0.25], ["F", "8f", 0, 0.2691, 0.5874], ["F", "8f", 0, 0.4538, 0.1611]], "relaxed_in": "r²SCAN", "starting_structure": "a calculated one from the Alexandria database"}, "values": {"band_gap_eV": 6.14, "gap_type": "indirect", "valence_top_at": "near k = (0.42, 0, 0.08)", "conduction_bottom_at": "Γ", "least_direct_gap_eV": 6.43, "least_direct_gap_at": "zone-boundary point k = (0.5, 0.5, 0)", "band_gap_with_spin_orbit_eV": 5.64, "least_direct_gap_with_spin_orbit_eV": 5.86}, "ground_state": {"method": "r²SCAN", "program": "dft", "energy_above_hull_meV_per_atom": 30, "band_gap_eV": 5.26, "band_gap_with_spin_orbit_eV": 4.75, "magnetic_order": "none"}, "run_times": {"this_property": ["HSE06 single point with band energies, 2 runs (22 atoms): 17 s (15 k-points, bands at 3 k-points) and 27 s (20 k-points, bands at 5 k-points) on 16 vCPUs (Intel Xeon).", "HSE06+SOC single point with band energies (22 atoms, 15 k-points, bands at 3 k-points): 99 s on 32 vCPUs (Intel Xeon).", "Together these used 65 vCPU-minutes."]}}